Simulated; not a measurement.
{"formula": "MoN", "space_group": "P6_3mc", "property": "relaxed structure and ground state", "method": {"name": "optB86b-vdW", "program": "VASP 6.6.1", "in_general": "The crystal is relaxed with density functional theory in VASP, a plane-wave PAW code, using optB86b-vdW, a nonlocal van der Waals functional, with spin. DFT starts from a learned potential's guess (PET-MAD or PET-OMat) where that lies near the starting structure, and from the starting structure too where the guess goes far. A few collinear magnetic orders are tried wherever a moment survives, and the relaxation keeps the starting symmetry unless such an order lowers it. All this is at 0 K, for perfectly ordered crystals, without zero-point energy, spin–orbit coupling or a Hubbard U. VASP gives the energies, forces and stresses, and our own optimiser moves the atoms and the cell, with the stress corrected for the finite cutoff."}, "values": {"volume_Å3_per_atom": 10.01, "density_g_per_cm3": 9.12, "formation_energy_eV_per_atom": -0.613, "band_gap_eV": 0.0, "magnetic_order": "none"}, "structure": {"cell": {"a": 5.719, "c": 5.652}, "sites": [["Mo", "2a", 0, 0, 0], ["Mo", "6c", 0.4891, 0.5109, 0.0062], ["N", "2b", "1/3", "2/3", 0.7348], ["N", "6c", 0.1666, 0.8334, 0.2616]], "relaxed_in": "optB86b-vdW", "starting_structure": "a measured one from the Crystallography Open Database", "before_relaxation": {"space_group": "P6_3mc", "cell": {"a": 5.737, "c": 5.619}, "sites": [["Mo", "2a", 0, 0, 0], ["Mo", "6c", 0.4885, 0.5115, 0], ["N", "2b", "1/3", "2/3", 0.73], ["N", "6c", 0.1676, 0.8324, 0.2575]]}}, "measured": ["Measured at an unlisted temperature: a = 5.737 Å and c = 5.619 Å (Bull et al., Journal of Solid State Chemistry 177, 1488, 2004; COD 1532798). The relaxed volume is the same. In the measured cell, the relaxed fractional coordinates put every atom within 0.03 Å of its measured place."], "notes_on_the_results": {"notes": ["Relaxed MoN: space group P6_3mc, 16 atoms in the primitive cell, 10.01 Å³ per atom, 9.12 g/cm³", "Neighbours: Mo1 has 6 N (3 at 2.13 and 3 at 2.22 Å) and 8 Mo (2 at 2.83 and 6 at 2.86 Å) [MoN₆ octahedron, angles 80 to 98°]. Mo2 has 6 N (2 at 2.16, 2 at 2.18 and 2 at 2.20 Å) and 8 Mo at 2.67 to 3.05 Å [MoN₆ octahedron, angles 81 to 104°]. N1 has 6 Mo at 2.18 Å. N2 has 6 Mo at 2.13 to 2.22 Å.", "Formation energy: −0.613 eV per atom, from bcc Mo (space group Im-3m) and N₂ molecules.", "Magnetism: no moments. No lower state came from starting with parallel spins.", "Band gap (optB86b-vdW): none, so it is a metal. The density of states at the Fermi level, averaged over about 0.1 eV, is 0.38 per eV per atom."]}, "run_times": {"this_calculation": ["VASP, optB86b-vdW single point, 3 runs (16 atoms, light settings): from 68 s (6×6×6 k-mesh) to 2.4 min (6×6×6 k-mesh, spin-polarised) on 32 vCPUs (AMD EPYC), summing to 5.0 min.", "The learned potential PET-OMat, finite-difference Hessian to precondition DFT's relaxation, 2 runs (16 atoms): 9 s each on 4 vCPUs.", "VASP, optB86b-vdW relaxation, 2 runs (16 atoms): 3.1 min (7×7×7 k-mesh, 4 steps) and 8.7 min (150 k-points, 6 steps) on 32 vCPUs (AMD EPYC).", "VASP, optB86b-vdW single point with band energies (16 atoms, 7×7×7 k-mesh, bands at 84 k-points): 2.8 min on 32 vCPUs (AMD EPYC).", "Together these used 10 vCPU-hours."]}}